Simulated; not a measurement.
{"series": "Binding of L, with a charge of −1, to give Fe(II) with 3 × L, at a net charge of −1", "what_changes": "the ligand L", "about": "These values are gathered from the members' own records, and the series may have further members that aren't given here. A pair of members is compared in the methods that have both. The methods disagree on it if two put it in opposite orders, each by more than any stated margin, and it's otherwise too close to tell if one is within that margin. Signs are counted likewise. A percentage is null where the mean size is within the margin. Agreement between methods doesn't show that they're right.", "quantities": [{"quantity": "log₁₀ K of binding, with 12 outer waters", "methods_and_checks": ["Single points in def2-TZVPD and SMD water, with any CCSD(T) in a local approximation (DLPNO) and near its basis limit, on B3LYP-D4's structures and vibrations of the lowest forms that a learned potential proposed, at 25 °C. Any CCSD(T) has ωB97M-V's outer waters. All methods share their arrangements, which scatter by about 6 kJ/mol a solute, so small differences between members may be chance. Against 553 binding constants that were measured, or follow from measured constants, ωB97M-V's values with 12 outer waters were 2.5 powers of ten off on average (50% of their mean size), with a mean error of +1.8. The other methods' average misses were: PBE0-D3(BJ) 3.3, r²SCAN-D4 2.9, CCSD(T) 2.5 (on 131). Between like-charged cases that differ only in the ion or the ligand, the 2741 changes were off by 67% of their measured mean size, and 92% of the 1754 of a power of ten or more had the right sign. Within one oxidation state, the 2708 changes were off by 67% of their measured mean size, and 92% of the 1736 of a power of ten or more had the right sign. The check of ωB97M-V, whose marks were 2 powers of ten, 50% and 85%, was missed."], "members": [{"member": "chloride, as Cl⁻", "note": "[FeCl₂(H₂O)₄] + Cl⁻ ⇌ [FeCl₃(H₂O)₃]⁻ + H₂O.", "ωB97M-V": -1.9, "PBE0-D3(BJ)": -2.1, "r²SCAN-D4": -2.1}, {"member": "cyanide, as CN⁻", "note": "[Fe(CN)₂(H₂O)₄] + CN⁻ ⇌ [Fe(CN)₃(H₂O)₃]⁻ + H₂O. Its record lists a doubt.", "ωB97M-V": 3.7, "PBE0-D3(BJ)": 4.9, "r²SCAN-D4": 5.2}, {"member": "fluoride, as F⁻", "note": "[FeF₂(H₂O)₄] + F⁻ ⇌ [FeF₃(H₂O)₃]⁻ + H₂O.", "ωB97M-V": -1.2, "PBE0-D3(BJ)": -1.4, "r²SCAN-D4": -1.4}], "agreement": {"margin": 0.5, "all methods": {"on_each_member's_sign": {"agree": 3, "disagree": 0}, "on_each_pair's_order": {"agree": 3, "disagree": 0}}, "PBE0-D3(BJ) against ωB97M-V": {"on_each_member's_sign": {"agree": 3, "disagree": 0}, "on_each_pair's_order": {"agree": 3, "disagree": 0}, "mean_difference": 0.267, "mean_absolute_difference_as_percent_of_the_mean_size": 23.5, "mean_absolute_difference_in_changes_between_members_as_percent_of_their_mean_size": 25.0}, "r²SCAN-D4 against ωB97M-V": {"on_each_member's_sign": {"agree": 3, "disagree": 0}, "on_each_pair's_order": {"agree": 3, "disagree": 0}, "mean_difference": 0.367, "mean_absolute_difference_as_percent_of_the_mean_size": 27.9, "mean_absolute_difference_in_changes_between_members_as_percent_of_their_mean_size": 30.4}}}, {"quantity": "log₁₀ K of binding, with no outer waters", "methods_and_checks": ["Single points in def2-TZVPD and SMD water, with any CCSD(T) in a local approximation (DLPNO) and near its basis limit, on B3LYP-D4's structures and vibrations of the lowest forms that a learned potential proposed, at 25 °C. Each species' form was chosen by ωB97M-V, allowing for outer waters, and so needn't be its lowest without them, or in another method. Against 553 binding constants that were measured, or follow from measured constants, ωB97M-V's values with no outer waters were 9.3 powers of ten off on average (185% of their mean size), with a mean error of +9.3. The other methods' average misses were: PBE0-D3(BJ) 10.0, r²SCAN-D4 10.1, LC-ωPBE-D3(BJ) 10.4, CCSD(T) 9.1 (on 188). Between like-charged cases that differ only in the ion or the ligand, the 2741 changes were off by 121% of their measured mean size, and 93% of the 1754 of a power of ten or more had the right sign. Within one oxidation state, the 2708 changes were off by 120% of their measured mean size, and 93% of the 1736 of a power of ten or more had the right sign. The check of ωB97M-V, whose marks were 2 powers of ten, 50% and 85%, was missed."], "members": [{"member": "chloride, as Cl⁻", "note": "[FeCl₂(H₂O)₄] + Cl⁻ ⇌ [FeCl₃(H₂O)₂]⁻ + 2 H₂O.", "ωB97M-V": 7.0, "PBE0-D3(BJ)": 8.4, "r²SCAN-D4": 8.0, "LC-ωPBE-D3(BJ)": 8.7}, {"member": "cyanide, as CN⁻", "note": "[Fe(CN)₂(H₂O)₄] + CN⁻ ⇌ [Fe(CN)₃(H₂O)₃]⁻ + H₂O. Its record lists a doubt.", "ωB97M-V": 5.7, "PBE0-D3(BJ)": 6.9, "r²SCAN-D4": 6.7, "LC-ωPBE-D3(BJ)": 7.1}, {"member": "fluoride, as F⁻", "note": "[FeF₂(H₂O)₄] + F⁻ ⇌ [FeF₃(H₂O)₂]⁻ + 2 H₂O.", "ωB97M-V": 7.5, "PBE0-D3(BJ)": 8.2, "r²SCAN-D4": 8.1, "LC-ωPBE-D3(BJ)": 8.0}], "agreement": {"margin": 0.5, "all methods": {"on_each_member's_sign": {"agree": 3, "disagree": 0}, "on_each_pair's_order": {"agree": 2, "disagree": 0, "too_close_to_tell": 1}}, "PBE0-D3(BJ) against ωB97M-V": {"on_each_member's_sign": {"agree": 3, "disagree": 0}, "on_each_pair's_order": {"agree": 2, "disagree": 0, "too_close_to_tell": 1}, "mean_difference": 1.1, "mean_absolute_difference_as_percent_of_the_mean_size": 16.3, "mean_absolute_difference_in_changes_between_members_as_percent_of_their_mean_size": 38.9}, "r²SCAN-D4 against ωB97M-V": {"on_each_member's_sign": {"agree": 3, "disagree": 0}, "on_each_pair's_order": {"agree": 2, "disagree": 0, "too_close_to_tell": 1}, "mean_difference": 0.867, "mean_absolute_difference_as_percent_of_the_mean_size": 12.9, "mean_absolute_difference_in_changes_between_members_as_percent_of_their_mean_size": 22.2}, "LC-ωPBE-D3(BJ) against ωB97M-V": {"on_each_member's_sign": {"agree": 3, "disagree": 0}, "on_each_pair's_order": {"agree": 2, "disagree": 0, "too_close_to_tell": 1}, "mean_difference": 1.2, "mean_absolute_difference_as_percent_of_the_mean_size": 17.8, "mean_absolute_difference_in_changes_between_members_as_percent_of_their_mean_size": 66.7}}}, {"quantity": "the product's shortest bond from the centre to that ligand, in Å", "methods_and_checks": ["B3LYP-D4 in C-PCM water, with no outer waters. Each species' form was chosen by ωB97M-V, allowing for outer waters, and so needn't be its lowest without them, or in another method."], "members": [{"member": "chloride, as Cl⁻", "note": "In [FeCl₃(H₂O)₂]⁻.", "B3LYP-D4": 2.318}, {"member": "cyanide, as CN⁻", "note": "In [Fe(CN)₃(H₂O)₃]⁻.", "B3LYP-D4": 2.16}, {"member": "fluoride, as F⁻", "note": "In [FeF₃(H₂O)₂]⁻.", "B3LYP-D4": 1.935}]}]}